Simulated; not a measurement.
{"title": "H* + H* → H₂(g), at two neighbouring top atoms (In–H and Ga–H) on H-covered GaN(0001)", "sort": "recombinative desorption", "process": "epitaxy on GaN from the vapour, or its doping, pretreatment or contamination", "equation": "H* + H* → H₂(g)", "surface": "H-covered GaN(0001): the face that ends in Ga. Three top atoms in four bear H. The site is two neighbouring top atoms (In and Ga), which each bear H. In the equation, * marks a group on the surface.", "series": [{"series": "recombinative desorption, as the site's atoms change (reaction: H* + H* → H₂(g); crystal: GaN; face: (0001); cover of the other sites: H; site: two neighbouring top atoms)", "what_changes": "the site's atoms", "here": "at two neighbouring top atoms (In–H and Ga–H), with one top atom in four uncovered"}, {"series": "recombinative desorption, as the reaction changes (crystal: GaN; face: (0001); cover of the other sites: H; site: two neighbouring top atoms; site's atoms: In and Ga)", "what_changes": "the reaction", "here": "H* + H* → H₂(g), at two neighbouring top atoms (In–H and Ga–H), with one top atom in four uncovered"}], "method": {"slab": "The slab has 8 atomic layers, and was built at the bulk's r²SCAN+rVV10 lattice constants. Its lowest two layers are held, as is the underside's ending of H on three dangling bonds in four and BF₃ on the fourth. The top's reconstruction and cover were chosen, and weren't tested against others. For this record DFT relaxed all but the 45 held atoms of the slab's 126 (Ga₄₇InB₃N₄₈H₁₈F₉), in a periodic cell of 11.01 by 11.01 Å at 120° (1.05 nm²) that is 25 Å high.", "dft": "Plane-wave PAW DFT in our DFT code, with a cutoff of 570 eV (around which the plane waves fade out), a 2×2 mesh of k-points shifted from Γ by 0.5 and 0.5 of a step, Gaussian smearing of 0.02 eV and a dipole correction. Each gas is one molecule in a box, at the same cutoff. Structures were converged on r²SCAN+rVV10's own forces, to 0.03 eV/Å unless a doubt says otherwise, by our optimiser, in which a learned potential only chooses the next point. Each energy is then a single point with a search for lower electronic states, magnetic ones included. The values in HSE06-D3(BJ), rev-vdW-DF2, RPBE and ωB97M-V are such single points on r²SCAN+rVV10's structures, and not those methods' own minima or saddles. RPBE has no dispersion term, so can put a state that dispersion binds, as it does a large adsorbed molecule, far too high.", "search": "Paths were searched with the potential PET-MAD (PET-MAD-S 1.6, learned from r²SCAN without spin), with D3(BJ) added. From 1 choice of reacting atoms it relaxed 95 poses with the bonds half made, tried to climb from 1 of them to saddles, and drove the bonds from 10 other starts, and found 11 paths, repeats included. One of the lowest paths was then tried in DFT. Each saddle has a negative curvature in DFT, and was followed down on both sides. A lower path, or another reaction altogether, may exist.", "zero_point_terms": "They are harmonic, from the vibrations of 9 atoms at and around the reacting bonds, with all the others held. Each is for r²SCAN+rVV10's own states, and needn't suit a method whose value is between others."}, "known_errors": ["This sort of step missed our check against measurements. Against 6 measured barriers to the desorption of H₂ from Si, Ge and diamond, and of HCl and HBr from Ge, with zero-point terms added and the lowest of our mechanisms for each, r²SCAN+rVV10 was off by 0.33 eV on average (15% of their mean size), and too high in 4. On the same structures the error was 0.34 eV (15%) in HSE06-D3(BJ), 0.43 eV (19%) in rev-vdW-DF2, 0.49 eV (21%) in RPBE. Of 8 differences over 0.3 eV between those cases, r²SCAN+rVV10 had the right sign in 8, and was off by 0.63 eV (39%) on average. Most of the references rest on desorption peaks with an assumed prefactor, and are uncertain by about 15%. The largest misses, on diamond, are each for one mechanism. ", "In 94 random steps of this kind, a second search with two to four times the tries found a path more than 0.1 eV lower, or one with no barrier, in 6, where barriers averaged 1.0 eV. Six slower ones hadn't ended, and neither search can find a mechanism that wasn't among its routes.", "On our structures, mostly of non-metals, VASP's single points repeated 133 of r²SCAN+rVV10's barriers to 0.008 eV on average (1% of their mean size), and 159 reaction energies to 0.012 eV (1%). A finer k-mesh moved such values by under 0.01 eV on average (under 1%), and by 0.17 eV at most.", "Energies are electronic ones, extrapolated to no smearing, with no zero-point, thermal or entropy terms and no spin–orbit coupling. They hold for this slab and coverage, and the slab's size wasn't varied for this case."], "reacting_bonds": {"site_and_mechanism": "the two groups join and leave", "bonds_to_form": ["H125–H126"], "bonds_to_break": ["In6–H125", "Ga3–H126"]}, "outcome": "One saddle was found on the path. The path's largest rise is from the surface before the step to the products apart.", "values": [{"quantity": "barrier", "definition": "The energy of the saddle less that of the surface before the step.", "eV": {"r²SCAN+rVV10": 1.49, "HSE06-D3(BJ)": 1.57, "rev-vdW-DF2": 1.26, "RPBE": 1.27, "ωB97M-V": 1.82}, "agreement": "The slab's 4 methods with dispersion span 0.56 eV, or 38% of r²SCAN+rVV10's value.", "zero_point_term_to_add_eV": {"r²SCAN+rVV10": -0.02}}, {"quantity": "reverse barrier", "definition": "The energy of the saddle less that of the path's end.", "eV": {"r²SCAN+rVV10": 0.09, "HSE06-D3(BJ)": 0.14, "rev-vdW-DF2": 0.15, "RPBE": 0.2, "ωB97M-V": 0.3}, "agreement": "The slab's 4 methods with dispersion span 0.21 eV.", "zero_point_term_to_add_eV": {"r²SCAN+rVV10": -0.01}}, {"quantity": "largest rise", "definition": "Each method's own largest rise from one state to a later one, between the reactants and the products, among the states that it calculated. In r²SCAN+rVV10 it's from the surface before the step to the products apart.", "eV": {"r²SCAN+rVV10": 1.6, "HSE06-D3(BJ)": 1.67, "rev-vdW-DF2": 1.26, "RPBE": 1.27, "ωB97M-V": 1.82}, "agreement": "The slab's 4 methods with dispersion span 0.56 eV, or 35% of r²SCAN+rVV10's value.", "zero_point_term_to_add_eV": {"r²SCAN+rVV10": -0.11}}, {"quantity": "reaction energy", "definition": "The energy of the products apart less that of the surface before the step. It's negative where the step releases energy. The surface after is the lowest of 2 relaxed forms.", "eV": {"r²SCAN+rVV10": 1.6, "HSE06-D3(BJ)": 1.67, "rev-vdW-DF2": 1.24, "RPBE": 1.0, "ωB97M-V": 1.75}, "agreement": "The slab's 4 methods with dispersion agree on the sign, and span 0.51 eV, or 32% of r²SCAN+rVV10's value. RPBE, without dispersion, has the same sign as r²SCAN+rVV10.", "zero_point_term_to_add_eV": {"r²SCAN+rVV10": -0.11}}, {"quantity": "reaction energy before anything leaves", "definition": "The energy of the path's end less that of the surface before the step.", "eV": {"r²SCAN+rVV10": 1.39, "HSE06-D3(BJ)": 1.44, "rev-vdW-DF2": 1.11, "RPBE": 1.06, "ωB97M-V": 1.52}, "agreement": "The slab's 4 methods with dispersion agree on the sign, and span 0.41 eV, or 29% of r²SCAN+rVV10's value. RPBE, without dispersion, has the same sign as r²SCAN+rVV10.", "zero_point_term_to_add_eV": {"r²SCAN+rVV10": -0.01}}, {"quantity": "desorption energy of what leaves", "definition": "The energy of the products apart less that of the path's end. It includes the surface's relaxation afterwards, and no barrier to it was searched for.", "eV": {"r²SCAN+rVV10": 0.21, "HSE06-D3(BJ)": 0.24, "rev-vdW-DF2": 0.13, "RPBE": -0.06, "ωB97M-V": 0.24}, "agreement": "The slab's 4 methods with dispersion agree on the sign, and span 0.11 eV, or 52% of r²SCAN+rVV10's value. RPBE, without dispersion, has the opposite sign to r²SCAN+rVV10.", "zero_point_term_to_add_eV": {"r²SCAN+rVV10": -0.1}}], "rate_constants": {"about": "log₁₀ of rates in s⁻¹ over one saddle at one site, by harmonic transition-state theory. Each takes its method's energies, and r²SCAN+rVV10's quantum vibrations of the atoms that the zero-point terms cover, with those under 50 cm⁻¹ raised to that. The spread is that of the methods with dispersion. It isn't the whole error, since tunnelling, other paths, anharmonic motion and the other atoms' entropy are left out. None is given where a barrier is too low for the theory, or from a molecule that the method binds by under 3kT. They haven't been checked against measurements, and aren't rates of growth or etching.", "tables": [{"of": "From the surface before the step over the saddle. The products lie above this saddle, so the whole step can be far slower.", "rates": [{"celsius": 700, "log10_per_second": {"r²SCAN+rVV10": 5.3, "HSE06-D3(BJ)": 4.9, "rev-vdW-DF2": 6.5, "RPBE": 6.5, "ωB97M-V": 3.6}, "spread_in_decades": 2.9}, {"celsius": 900, "log10_per_second": {"r²SCAN+rVV10": 6.7, "HSE06-D3(BJ)": 6.3, "rev-vdW-DF2": 7.6, "RPBE": 7.6, "ωB97M-V": 5.2}, "spread_in_decades": 2.4}, {"celsius": 1100, "log10_per_second": {"r²SCAN+rVV10": 7.6, "HSE06-D3(BJ)": 7.3, "rev-vdW-DF2": 8.4, "RPBE": 8.4, "ωB97M-V": 6.4}, "spread_in_decades": 2.0}]}]}, "states": {"about": "All of these are r²SCAN+rVV10's, unless a key names another method. An atom's number is its place in the cell, and a bonded neighbour is any atom within about 1.3 times the sum of the covalent radii, which at a saddle can be a mere contact. Energies count from the surface before the step, with any arriving gas far away. An imaginary wavenumber is from DFT's curvature along a direction that the optimiser's model gave, so its size is a lower limit. Stiff vibrations are the harmonic ones above 1300 cm⁻¹, of the atoms around the reacting bonds alone. A slab's gap and edges are those of the whole thin slab at its k-points, surface states and underside included, so they aren't the material's own. Those points omit Γ, so they can overstate even the slab's gap, and serve only to compare states. Where a molecule has no bound empty level, its LUMO is a state of its box. The dipole is the whole cell's, and is positive where its positive end is on top.", "in_order": [{"state": "the surface before the step", "is": "a minimum", "energy_eV": 0.0, "lengths_Å": {"H125–H126": 3.25, "In6–H125": 1.71, "Ga3–H126": 1.55}, "stiff_vibrations_per_cm": [1857, 1977], "bonded_neighbours_Å": {"Ga3": "H126 1.55, N17 1.94, N15 1.97, N13 1.99", "In6": "H125 1.71, N17 2.16, N16 2.17, N20 2.17", "H125": "In6 1.71", "H126": "Ga3 1.55"}, "bader_charges_e": {"Ga3": 1.49, "In6": 1.41, "H125": -0.3, "H126": -0.38}, "gap_eV": {"r²SCAN+rVV10": 3.19, "HSE06-D3(BJ)": 4.09}, "band_edges_from_the_vacuum_eV": {"r²SCAN+rVV10": {"highest_filled": -7.04, "lowest_empty": -3.85}, "HSE06-D3(BJ)": {"highest_filled": -7.56, "lowest_empty": -3.47}}, "dipole_e_Å": 0.67}, {"state": "the path's start", "is": "a minimum", "energy_eV": 0.0, "lengths_Å": {"H125–H126": 3.26, "In6–H125": 1.71, "Ga3–H126": 1.55}}, {"state": "the saddle", "is": "a saddle", "energy_eV": 1.49, "lengths_Å": {"H125–H126": 0.85, "In6–H125": 2.28, "Ga3–H126": 1.9}, "angles_deg": {"In6–H125–H126": 147, "Ga3–H126–H125": 103}, "imaginary_wavenumber_per_cm": 170, "stiff_vibrations_per_cm": [2700], "bonded_neighbours_Å": {"Ga3": "N17 1.86, N15 1.91, N13 1.92, H126 1.90", "In6": "N20 2.30, N16 2.31, N17 2.33", "H125": "H126 0.85", "H126": "H125 0.85, Ga3 1.90"}, "bader_charges_e": {"Ga3": 1.59, "In6": 0.8, "H125": 0.06, "H126": -0.19}, "gap_eV": {"r²SCAN+rVV10": 1.66, "HSE06-D3(BJ)": 2.19}, "dipole_e_Å": 0.75}, {"state": "the path's end", "is": "a minimum", "energy_eV": 1.39, "lengths_Å": {"H125–H126": 0.76, "In6–H125": 3.13, "Ga3–H126": 2.31}, "stiff_vibrations_per_cm": [4096], "bonded_neighbours_Å": {"Ga3": "N17 1.84, N13 1.89, N15 1.90", "In6": "N16 2.36, N20 2.37, N17 2.38", "H125": "H126 0.76", "H126": "H125 0.76"}, "bader_charges_e": {"Ga3": 1.62, "In6": 0.66, "H125": 0.0, "H126": 0.0}, "gap_eV": {"r²SCAN+rVV10": 1.57, "HSE06-D3(BJ)": 2.13}, "dipole_e_Å": 0.75}, {"state": "the surface after the step", "is": "a minimum", "bonded_neighbours_Å": {"Ga3": "N17 1.84, N13 1.89, N15 1.90", "In6": "N16 2.36, N17 2.37, N20 2.38"}, "bader_charges_e": {"Ga3": 1.58, "In6": 0.67}, "gap_eV": {"r²SCAN+rVV10": 1.52, "HSE06-D3(BJ)": 2.05}, "band_edges_from_the_vacuum_eV": {"r²SCAN+rVV10": {"highest_filled": -5.41, "lowest_empty": -3.89}, "HSE06-D3(BJ)": {"highest_filled": -5.58, "lowest_empty": -3.53}}, "dipole_e_Å": 0.67}, {"state": "the leaving gas", "is": "a molecule of H₂", "lengths_Å": {"H125–H126": 0.74}, "stiff_vibrations_per_cm": [4432], "bonded_neighbours_Å": {"H125": "H126 0.74", "H126": "H125 0.74"}, "bader_charges_e": {"H125": 0.0, "H126": 0.0}, "homo_lumo_gap_eV": {"r²SCAN+rVV10": 10.91, "HSE06-D3(BJ)": 11.49}}]}, "structures": {"about": "Positions in Å of the reacting groups and the atoms that hold them, with the vacuum along +z. The slab is periodic in its plane, so two bonded atoms may be printed a cell apart. The minima and saddles are r²SCAN+rVV10's.", "the path's start": "Ga3 0.89 1.59 16.51; In6 3.65 3.18 16.79; N13 1.81 0.00 15.76; N15 -0.93 1.56 15.76; N16 4.64 1.53 15.77; N17 1.74 3.18 15.77; N20 4.64 4.82 15.77; H125 3.69 3.18 18.49; H126 0.90 1.55 18.06", "the saddle": "Ga3 0.91 1.62 16.22; In6 3.65 3.16 17.07; N13 1.82 -0.01 15.76; N15 -0.95 1.56 15.77; N16 4.66 1.55 15.76; N17 1.75 3.20 15.73; N20 4.64 4.79 15.80; H125 1.98 2.06 18.16; H126 1.21 1.70 18.10", "the path's end": "Ga3 0.92 1.61 16.11; In6 3.66 3.15 17.18; N13 1.82 -0.02 15.77; N15 -0.94 1.56 15.76; N16 4.66 1.55 15.77; N17 1.75 3.22 15.76; N20 4.64 4.79 15.80; H125 1.13 1.75 18.38; H126 0.50 1.31 18.36"}, "run_times": ["relaxations with the learned potential PET-MAD and D3(BJ) (126 atoms): 52 s on 8 vCPUs (AMD EPYC).", "search for the step's paths with the learned potential PET-MAD and D3(BJ) (126 atoms): 429 s on 16 vCPUs (Intel Xeon).", "r²SCAN+rVV10 relaxation in our DFT code, with the learned potential PET-MAD choosing the steps, 3 runs (124 to 126 atoms): 89 to 381 s each on 16 vCPUs (AMD EPYC, Intel Xeon).", "r²SCAN+rVV10 single point in our DFT code, with a search for lower electronic states, 7 runs (124 to 126 atoms): 184 to 533 s each on 16 vCPUs (AMD EPYC).", "r²SCAN+rVV10 search for saddles and their ends in our DFT code, with the learned potential PET-MAD choosing the steps (126 atoms): 3,968 s on 16 vCPUs (Intel Xeon).", "r²SCAN+rVV10 relaxation of a molecule in our DFT code, with the learned potential PET-MAD choosing the steps (2 atoms): 38 s on 8 vCPUs (Intel Xeon).", "r²SCAN+rVV10 single point of a molecule in our DFT code, with a search for lower electronic states (2 atoms): 20 s on 8 vCPUs (AMD EPYC).", "rev-vdW-DF2 single point of a molecule in our DFT code, with a search for lower electronic states (2 atoms): 28 s on 8 vCPUs (Intel Xeon).", "RPBE single point of a molecule in our DFT code, with a search for lower electronic states (2 atoms): 17 s on 8 vCPUs (Intel Xeon).", "HSE06-D3(BJ) single point of a molecule in our DFT code, with a search for lower electronic states (2 atoms): 23 s on 8 vCPUs (Intel Xeon).", "ωB97M-V single point of a molecule in our DFT code, with a search for lower electronic states (2 atoms): 59 s on 8 vCPUs (AMD EPYC).", "rev-vdW-DF2 single point in our DFT code, with a search for lower electronic states (126 atoms): 158 s on 16 vCPUs (AMD EPYC).", "RPBE single point in our DFT code, with a search for lower electronic states (126 atoms): 122 s on 16 vCPUs (Intel Xeon).", "HSE06-D3(BJ) single point in our DFT code, with a search for lower electronic states (126 atoms): 28 s on one H200.", "ωB97M-V single point in our DFT code, with a search for lower electronic states (126 atoms): 62 s on one H200.", "rev-vdW-DF2 single points on 3 structures in our DFT code, with a search for lower electronic states (126 atoms): 526 s on 16 vCPUs (AMD EPYC).", "RPBE single points on 3 structures in our DFT code, with a search for lower electronic states (126 atoms): 299 s on 16 vCPUs (Intel Xeon).", "HSE06-D3(BJ) single points on 3 structures in our DFT code, with a search for lower electronic states (126 atoms): 97 s on one H200.", "ωB97M-V single points on 3 structures in our DFT code, with a search for lower electronic states (126 atoms): 213 s on one H200.", "r²SCAN+rVV10 force constants by finite differences in our DFT code, 4 runs (124 to 126 atoms): 845 to 1,147 s each on 16 vCPUs (AMD EPYC, Intel Xeon).", "r²SCAN+rVV10 force constants by finite differences in our DFT code (2 atoms): 54 s on 8 vCPUs (Intel Xeon)."]}